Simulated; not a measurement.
{"formula": "Ba6Nb2O11", "space_group": "P1", "property": "spin–orbit splittings at the band edges", "method": {"name": "r²SCAN with spin–orbit coupling", "program": "dft", "known_error": "In our tests on 11 semiconductors with no atom heavier than tellurium, r²SCAN's split-off energies were typically 5% under the measured ones (in Carrier and Wei, arXiv:cond-mat/0403409), while its gaps are usually too narrow, and its spin splittings have had only one test against measurement (Sakano et al., arXiv:1205.3005)."}, "notes": ["The bands, and so the gap, were made self-consistent with spin–orbit coupling, with no atom moved.", "Coordinates of k are in the reciprocal axes of the conventional cell.", "The remaining notes are on the crystal's structure and ground state.", "In a wide-gap oxide of Ti, V, Nb, Ta, Mo or W, the gap in r²SCAN is typically 0 to 15% below the measured edge of absorption, by our tests."], "values": {"r²SCAN_gap_without_the_coupling_eV": 3.91, "r²SCAN_gap_with_the_coupling_eV": 3.91, "valence_top_at": "zone-boundary point k = (0, 0.5, −0.5)", "conduction_bottom_at": "near k = (−0.5, 0.5, 0.33)", "valence_spin_splitting_meV": 0, "valence_spin_splitting_coefficient_α_eV_Å": "under 0.05", "conduction_spin_splitting_meV": 1, "conduction_spin_splitting_coefficient_α_eV_Å": "under 0.05"}, "structure": {"cell": {"a": 6.188, "b": 6.196, "c": 20.402, "alpha": 91.09, "beta": 97.44, "gamma": 119.54}, "sites": [["Ba", "1a", 0, 0, 0], ["Ba", "1a", 0.0391, 0.4949, 0.6838], ["Ba", "1a", 0.1097, 0.0774, 0.1837], ["Ba", "1a", 0.1797, 0.0384, 0.3732], ["Ba", "1a", 0.2681, 0.6294, 0.8735], ["Ba", "1a", 0.3885, 0.1807, 0.7159], ["Ba", "1a", 0.4752, 0.7615, 0.2161], ["Ba", "1a", 0.5282, 0.7223, 0.4058], ["Ba", "1a", 0.6174, 0.2939, 0.9053], ["Ba", "1a", 0.659, 0.8078, 0.5894], ["Ba", "1a", 0.7249, 0.3666, 0.0888], ["Ba", "1a", 0.9385, 0.4379, 0.5006], ["Nb", "1a", 0.2952, 0.1173, 0.5447], ["Nb", "1a", 0.3641, 0.6821, 0.0447], ["Nb", "1a", 0.7561, 0.3992, 0.2947], ["Nb", "1a", 0.8281, 0.8347, 0.7946], ["O", "1a", 0.0058, 0.5313, 0.3712], ["O", "1a", 0.0275, 0.4567, 0.9885], ["O", "1a", 0.1259, 0.8378, 0.6024], ["O", "1a", 0.1973, 0.9927, 0.8256], ["O", "1a", 0.1991, 0.7991, 0.1048], ["O", "1a", 0.2346, 0.3456, 0.6014], ["O", "1a", 0.3136, 0.4092, 0.1038], ["O", "1a", 0.3648, 0.8955, 0.4895], ["O", "1a", 0.4165, 0.9578, 0.9868], ["O", "1a", 0.4411, 0.4004, 0.2946], ["O", "1a", 0.4591, 0.6219, 0.7634], ["O", "1a", 0.4641, 0.387, 0.4854], ["O", "1a", 0.5226, 0.5571, 0.985], ["O", "1a", 0.5734, 0.0609, 0.3259], ["O", "1a", 0.6245, 0.2343, 0.6042], ["O", "1a", 0.7032, 0.9018, 0.0988], ["O", "1a", 0.7678, 0.9583, 0.8715], ["O", "1a", 0.8066, 0.2653, 0.2181], ["O", "1a", 0.8288, 0.5202, 0.7948], ["O", "1a", 0.8851, 0.738, 0.2636], ["O", "1a", 0.8872, 0.01, 0.7181], ["O", "1a", 0.9589, -0.0014, 0.4858]], "relaxed_in": "r²SCAN", "starting_structure": "a guess, made by putting other elements into another crystal's structure, and relaxing or resizing it with learned potentials"}, "ground_state": {"method": "r²SCAN", "program": "dft", "energy_above_hull_meV_per_atom": 0, "magnetic_order": "none"}, "notes_on_the_results": {"notes": ["Without the coupling, neither edge is a threefold level that lies clear of the other bands, so no split-off energy is given.", "Spins at the valence edge: the band's two branches lie within 1 meV of each other. Near the zone-boundary point k = (0, 0.5, −0.5) they have no splitting that is linear in k, or one with a coefficient under 0.05 eV Å.", "Spins at the conduction edge: the band's two branches lie 1.0 meV apart. The edge lies 0.052 Å⁻¹ from the zone-boundary point k = (−0.5, 0.5, 0.5), where time reversal makes them meet, and under 1 meV lower than the band there. Near that point they have no splitting that is linear in k, or one with a coefficient under 0.05 eV Å."]}, "run_times": {"this_property": ["r²SCAN+SOC single point with band energies (38 atoms, 16 k-points, with a search for the band edges over many further k-points): 4.6 min on 16 vCPUs (AMD EPYC)."]}}